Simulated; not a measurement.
{"formula": "Ba2Pd3PtGa4", "space_group": "P-4m2", "property": "electric field gradients and quadrupole couplings", "method": {"name": "r²SCAN", "program": "our DFT code", "known_error": "These runs use's own PAW data, which differ from the ground state's."}, "notes": ["The gradients are for atoms at rest. Vzz is the tensor's principal value of largest size. A coupling is the size of eQVzz/h, for the isotope's tabulated quadrupole moment Q (Stone, IAEA, INDC(NDS)-0833, 2021). A site's number counts its element's sites in the structure's order.", "Spin–orbit coupling is left out, which can move the gradients at and beside Pt. In our tests it moved some heavy elements' by next to nothing, and Bi's in Bi₂Se₃ by over half.", "We haven't compared a gradient at Pt with measurement, so the known error doesn't cover it."], "structure": {"cell": {"a": 4.498, "c": 10.496}, "sites": [["Ba", "2g", 0, 0.5, 0.2466], ["Pd", "1a", 0, 0, 0], ["Pd", "2g", 0, 0.5, 0.6249], ["Pt", "1b", 0.5, 0.5, 0], ["Ga", "1c", 0.5, 0.5, 0.5], ["Ga", "1d", 0, 0, 0.5], ["Ga", "2g", 0, 0.5, 0.8847]], "relaxed_in": "r²SCAN", "starting_structure": "a calculated one from the Alexandria database"}, "values": {"sites": {"Ba": {"Vzz_1e21_V_per_m2": 2.47, "asymmetry": 0.69, "isotope": "137Ba", "quadrupole_coupling_size_MHz": 14.1, "highest_NQR_line_MHz": 7.58}, "Pd1": {"Vzz_1e21_V_per_m2": 9.79, "asymmetry": 0.0, "isotope": "105Pd", "quadrupole_coupling_size_MHz": 156, "highest_NQR_line_MHz": 46.9}, "Pd2": {"Vzz_1e21_V_per_m2": -5.32, "asymmetry": 0.09, "isotope": "105Pd", "quadrupole_coupling_size_MHz": 84.9, "highest_NQR_line_MHz": 25.4}, "Pt": {"Vzz_1e21_V_per_m2": 17.5, "asymmetry": 0.0, "Vzz_axis": "along c"}, "Ga1": {"Vzz_1e21_V_per_m2": -1.38, "asymmetry": 0.0, "isotope": "69Ga", "quadrupole_coupling_size_MHz": 5.7, "highest_NQR_line_MHz": 2.85}, "Ga2": {"Vzz_1e21_V_per_m2": -0.78, "asymmetry": 0.0, "isotope": "69Ga", "quadrupole_coupling_size_MHz": 3.21, "highest_NQR_line_MHz": 1.6}, "Ga3": {"Vzz_1e21_V_per_m2": 2.98, "asymmetry": 0.62, "isotope": "69Ga", "quadrupole_coupling_size_MHz": 12.3, "highest_NQR_line_MHz": 6.54}}}, "ground_state": {"method": "r²SCAN", "program": "our DFT code", "energy_above_hull_meV_per_atom": 47, "magnetic_order": "none"}, "notes_on_the_results": {"notes": ["By Löwdin's projections in our DFT code, Pt's d orbitals hold 9.04 electrons, and dxy + dx²−y² − (dxz + dyz)/2 − dz² is −0.11, with z along the axis of Vzz. These counts move charge from anions to cations, so they compare only between sites with like neighbours, and to about 0.03 electron. A positive imbalance makes Vzz more positive, but uneven p orbitals, which aren't counted, often outweigh it.", "The gradient at Pd1, Pd2 and Pt is what is left of large parts that cancel. In our repeats of gradients over 0.3 × 10²¹ V/m² that passed our other checks, our DFT code's and VASP's sizes differed by over a quarter at 3 of 36 sites of Pd.", "At Ba, Pd1, Pd2, Ga1, Ga2 and Ga3, a coarser mesh of k-points may change the gradient by up to a quarter, or by 0.04 × 10²¹ V/m² where it is small."]}, "run_times": {"this_property": ["Our DFT code, r²SCAN single point with electric field gradients (10 atoms, 1,960 k-points): 99 s on 4 vCPUs (Intel Xeon).", "Our DFT code, r²SCAN single point with electric field gradients on a coarser k-mesh as a check (10 atoms, 864 k-points): 75 s on 4 vCPUs (Intel Xeon).", "Our DFT code, r²SCAN single point (10 atoms, 432 k-points): 41 s on 4 vCPUs (AMD EPYC).", "Together these used 14 vCPU-minutes."]}}